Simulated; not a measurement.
{"step": "BN(C(CH3)(NCH(CH3)2))(CH(CH3)2)* → iPr-amd* + B*", "abbreviations": {"iPr-amd": "N,N'-diisopropylacetamidinate, C8H17N2"}, "face": "Co(0001)", "about": "Part of a network of reactions for the thermal atomic layer deposition of Co on itself. The slab was cut from the crystal at rev-vdW-DF2's lattice (a = 2.478, c = 4.003 Å), and is 6.0 Å thick, with its lowest 50% of atoms held. It's a magnet in rev-vdW-DF2, with up to 1.7 μB on an atom, and the learned potentials that proposed its structures take no spin. In rev-vdW-DF2's tests of this slab with Cl, CO and an adatom, a finer k-mesh than the energies' moved an energy of adsorption by up to 0.02 eV (1.2%), a wider cell (where the site was the same) by 0.01 eV (0.7%), and more held layers by 0.02 eV (0.9%), where the percentages are of those energies' mean size. r²SCAN+rVV10 makes the clean slab a stronger magnet than rev-vdW-DF2 does (1.80 μB an atom against 1.67), and can stand apart on it: counted from CH₄ and H₂, it puts a C atom 0.67 eV higher, against at most 0.13 on the pure metals without spin.", "method": "Plane-wave PAW DFT in our DFT code. rev-vdW-DF2 made the structures and vibrations, from starts that learned potentials proposed, and r²SCAN+rVV10, optB88-vdW and RPBE are single points on those structures. optB88-vdW is close kin to rev-vdW-DF2, so their agreement shows little, and RPBE has no dispersion, so it binds large fragments too weakly. A star marks what is adsorbed. Each fragment is alone in its cell on a clean face, where a film that grows is crowded and rough. Energies are electronic, with no zero-point energy unless they say so. The slab is Co100, with its lowest 50 atoms held, in a cell of 1.33 nm² by 25 Å, with a dipole correction. Its k-mesh is 2×2 shifted for structures and 2×2 shifted for energies, which are extrapolated from a Gaussian smearing of 0.2 eV. Each energy had a search for lower electronic states. rev-vdW-DF2's also tested for a magnet, and the other methods have spin only where it found one. Wavenumbers are with the slab held still, so by the reduced mass the stretch of a bond to one of its atoms is too low, by up to about half where that atom is much the lighter. Reactants and products are each at their lowest found, and apart, from runs that aren't among those timed here. Atoms count as bonded within 1.22 times the sum of their covalent radii plus 0.1 Å, and hollows of different stacking aren't told apart.", "search": "The learned potential PET-MAD began 18 scans and 40 guesses with the bonds half made, and refined the lowest, which it also tried at 24 other places. Another learned potential climbed from 32 copies of the lowest tops. DFT tried 4 of the lowest paths, and a lower one may exist. Moves between sites and conformers are taken to be faster than the step. One calculator jumped between all these structures, which is the likely cause of any warning on its trajectory's energy.", "known_errors": ["Against 15 barriers of small molecules on Ru, Rh, Ir and NiAl, derived from measurements (three are those of functionals that match molecular beams, one of them RPBE), the mean absolute error was 0.41 eV (46% of the mean size) in rev-vdW-DF2, 0.50 (55%) in r²SCAN+rVV10, 0.35 (39%) in optB88-vdW and 0.16 (18%) in RPBE. On average rev-vdW-DF2 put the 7 from the gas 0.56 eV (77%) too low, the 5 splittings on the surface 0.29 eV (31%) too low and the 3 recombinations 0.28 eV (22%) too high. In rev-vdW-DF2, 29 differences between them of over 0.2 eV (0.87 on average) were 58% off, and 86% had the right sign. So rev-vdW-DF2 missed our pass mark (0.2 eV and 25%, with differences under 50% off and 85% right in sign). RPBE met it. Trends between faces are barely tested. No measured case had a halogen, a precursor or a large ligand, or was on Mo or a silicide.", "A random 162 steps were searched again on PET-MAD alone, about three times as hard and from another seed. In rev-vdW-DF2 its top was over 0.1 eV lower (about 14% of a typical barrier) in 24, and that much higher in 11. Only 10 of the lower ones were converged saddles that lead to the products, and those were at most 0.5 eV lower.", "As a test of the program alone, VASP made r²SCAN+rVV10 single points on the same structures for 1099 steps of smaller fragments without spin. Its barriers differed from our DFT code's by a mean 0.004 eV (0.6% of their mean size), and by at most 0.03."], "outcome": "The top is a saddle that was converged on DFT's forces, with a negative curvature along its mode. DFT relaxations from its two sides gave the structures before and after it. Those could stop at 0.05 eV/Å, so either may be a shelf and no true minimum.", "top_above_the_reactants_eV": {"rev-vdW-DF2": 1.69, "r²SCAN+rVV10": 1.9, "optB88-vdW": 1.74, "RPBE": 2.26, "range": "0.57 eV, 30% of their mean size (0.21 eV without RPBE)"}, "reaction_energy_eV": {"rev-vdW-DF2": 1.26, "r²SCAN+rVV10": 1.42, "optB88-vdW": 1.3, "RPBE": 1.76, "range": "0.50 eV, 35% of their mean size (0.16 eV without RPBE)", "signs": "agree"}, "rates": {"about": "By transition-state theory, at kT/h over the highest in free energy of the top and the two sides, with no tunnelling, diffusion or count of equivalent paths. Where two fragments meet, a constant is per site, and is to be multiplied by both coverages. The adsorbate's atoms vibrate harmonically on a rigid slab, with imaginary modes and those under 50 cm⁻¹ raised to that, which understates the entropy of what is loosely bound.", "°C": [200, 300, 400], "forward": {"rev-vdW-DF2_zero_point_change_to_the_top_eV": -0.08, "rev-vdW-DF2_prefactor_over_the_top_at_300_°C_per_s": "4.2e+12", "log10_rate_constant_per_s": {"rev-vdW-DF2": [-4.6, -1.6, 0.6], "r²SCAN+rVV10": [-6.8, -3.4, -1.0], "optB88-vdW": [-5.2, -2.1, 0.2], "RPBE": [-10.7, -6.6, -3.7], "range": [6.1, 5.0, 4.3], "range_without_RPBE": [2.2, 1.8, 1.6]}}, "backward": {"rev-vdW-DF2_zero_point_change_to_the_top_eV": -0.02, "rev-vdW-DF2_prefactor_over_the_top_at_300_°C_per_s": "5.6e+12", "log10_rate_constant_per_s": {"rev-vdW-DF2": [8.4, 9.1, 9.7], "r²SCAN+rVV10": [7.9, 8.7, 9.4], "optB88-vdW": [8.2, 9.0, 9.6], "RPBE": [7.7, 8.6, 9.2], "range": [0.7, 0.5, 0.5], "range_without_RPBE": [0.5, 0.4, 0.3]}}}, "in_rev-vdW-DF2": {"apart": {"BN(C(CH3)(NCH(CH3)2))(CH(CH3)2)*": "B to 3 Co; N to 1 Co", "B*": "B to 3 Co", "iPr-amd*": "N to 2 Co; H to 1 Co; N to 1 Co"}, "along_the_path": {"before": {"eV_against_the_top_on_the_structures_mesh": -1.64, "parting_B1–N2_Å": 1.44, "bonded": "B to 3 Co; N to 1 Co"}, "top": {"eV_against_the_top_on_the_structures_mesh": 0.0, "parting_B1–N2_Å": 2.34, "bonded": "B to 3 Co; N to 1 Co; N to 2 Co; H to 1 Co"}, "after": {"eV_against_the_top_on_the_structures_mesh": -0.07, "parting_B1–N2_Å": 2.84, "bonded": "B to 4 Co; N to 1 Co; N to 2 Co; H to 1 Co"}}, "at_the_top": {"bonds_to_the_slab_Å": {"B1–Co(s)": [1.82, 1.84, 1.99], "N2–Co(s)": [2.0], "N8–Co(s)": [2.15, 2.19], "H10–Co(s)": [1.82]}, "own_bonds_Å": {"N2–C3": 1.33, "C3–C4": 1.51, "C3–N8": 1.37, "N8–C9": 1.5, "C9–C11": 1.53, "C9–C15": 1.53, "N2–C19": 1.49, "C19–C21": 1.53, "C19–C25": 1.53}, "bader_charge_e": -0.42, "bader_charges_e": {"B1": 0.01, "N2": -1.1, "C3": 0.97, "C4": 0.02, "N8": -1.07, "C9": 0.32, "C11": 0.01, "C15": 0.01, "C19": 0.33, "C21": 0.01, "C25": 0.02}, "work_function_eV": {"clean": 5.22, "with_it": 3.99}, "d_band_centre_of_the_bonded_atoms_when_clean_eV": -1.39, "moment_of_the_cell_μB": {"clean": 165.6, "with_it": 163.37}, "largest_move_of_a_slab_atom_Å": 0.17, "wavenumbers_cm-1": "48i 63 71 80 86 93 123 146 151 164 169 188 199 215 244 269 284 312 316 391 405 413 442 458 516 554 571 580 686 749 780 857 876 892 897 927 928 981 1002 1020 1098 1099 1109 1113 1141 1157 1188 1251 1291 1317 1341 1347 1355 1366 1370 1390 1409 1418 1420 1426 1433 1437 1440 1442 1446 1466 1469 2604 2714 2912 2922 2933 2938 2955 2982 2988 2993 2998 3010 3012 3026 3031 3082 3132", "structure_Å": "B1 0.00 0.00 1.07; N2 -1.70 -1.23 2.11; C3 -2.62 -0.48 2.71; C4 -2.60 -0.33 4.21; H5 -3.56 -0.03 4.62; H6 -1.86 0.45 4.47; H7 -2.29 -1.25 4.70; N8 -3.49 0.22 1.92; C9 -4.59 0.99 2.59; H10 -5.17 1.46 1.75; C11 -5.66 0.12 3.28; H12 -5.89 -0.75 2.65; H13 -5.37 -0.24 4.28; H14 -6.58 0.72 3.39; C15 -4.15 2.22 3.38; H16 -3.75 2.00 4.38; H17 -5.02 2.89 3.51; H18 -3.39 2.78 2.81; C19 -0.89 -2.25 2.83; H20 -0.27 -2.70 2.01; C21 -1.73 -3.40 3.37; H22 -1.07 -4.24 3.64; H23 -2.32 -3.14 4.25; H24 -2.43 -3.77 2.59; C25 0.17 -1.73 3.81; H26 0.90 -2.53 3.99; H27 0.71 -0.87 3.38; H28 -0.25 -1.43 4.78; Co(s) -1.47 -0.97 0.14; Co(s) 1.11 -0.99 -0.03; Co(s) -0.29 1.43 -0.02; Co(s) -4.00 -0.84 0.13; Co(s) -2.76 1.25 0.14; Co(s) -5.28 1.29 -0.07"}}, "notes": ["Whatever has over nine atoms other than H is in a wider cell than the rest. Each energy is taken against its own cell's clean slab."], "run_times": ["a search for a fragment's poses with the learned potential PET-MAD (128 atoms): 1,630 s on 16 vCPUs (Intel Xeon).", "a search for a step's saddles with the learned potential PET-MAD (128 atoms): 2,437 s on 16 vCPUs (Intel Xeon).", "rev-vdW-DF2 search for a saddle and its ends in our DFT code, with the learned potential PET-MAD choosing the steps, 2 runs (128 atoms): 3,068 to 5,030 s each on 16 vCPUs (AMD EPYC).", "rev-vdW-DF2 relaxation of a slab in our DFT code (100 atoms): 225 s on 16 vCPUs (AMD EPYC).", "rev-vdW-DF2 single point on a slab in our DFT code, with a search for lower electronic states, 3 runs (100 to 128 atoms): 552 to 871 s each on 16 vCPUs (Intel Xeon).", "r²SCAN+rVV10 single point on a slab in our DFT code, with a search for lower electronic states, 2 runs (100 to 128 atoms): 534 to 836 s each on 16 vCPUs (AMD EPYC, Intel Xeon).", "optB88-vdW single point on a slab in our DFT code, with a search for lower electronic states, 2 runs (100 to 128 atoms): 289 to 753 s each on 16 vCPUs (AMD EPYC, Intel Xeon).", "RPBE single point on a slab in our DFT code, with a search for lower electronic states, 2 runs (100 to 128 atoms): 297 to 369 s each on 16 vCPUs (AMD EPYC).", "searches for saddles and their ends with a learned potential, and not DFT (128 atoms): 23 s on one shared H100.", "rev-vdW-DF2 force constants of an adsorbate by finite differences in our DFT code, 5 runs (128 atoms): 1,573 to 6,078 s each on 16 vCPUs (Intel Xeon)."]}